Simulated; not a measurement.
{"reaction": "[Cu(H₂O)₆]²⁺ + C₂H₄N₄ ⇌ [Cu(C₂H₄N₄)(H₂O)₅]²⁺ + H₂O", "what": "Binding of C₂H₄N₄, to give Cu(II) with 1 × 3-amino-1,2,4-triazole, at a net charge of +2", "ligand": {"name": "3-amino-1,2,4-triazole", "as_a_neutral_molecule": "C₂H₄N₄", "SMILES_without_its_movable_protons,_and_with_its_donors_numbered": "c1[n:3]c(N)[n-:1][n:2]1"}, "about": "An equilibrium in water at 25 °C and infinite dilution, of the sort that decides what wet etches, cleans and polishes dissolve and keep in solution. A complex here has one central atom, and is given in its lowest form found, with whatever number of bound waters that has. Ions and ligands are crossed to fill series, so many of these species would really precipitate, polymerise or react further, or form too slowly to be seen, and none of that is considered.", "series": ["Binding of C₂H₄N₄, to give M(II) with 1 × 3-amino-1,2,4-triazole, at a net charge of +2", "Binding of L, with a charge of 0, to give Cu(II) with 1 × L, at a net charge of +2", "Binding of C₂H₄N₄, to give Cu(II) with n × 3-amino-1,2,4-triazole, at a net charge of +2"], "method": {"solvent": "There are two models of the water, both inside a continuum. The fuller one gives each solute 12 explicit outer waters, beyond any that are bound to its centre. The other has no outer waters. The continuum has no hydrogen bonds, and hydrates small or highly charged ions too weakly, so without outer waters a reaction that neutralises charge is often too favourable by many powers of ten.", "structures": "The learned potential OrbMol-v2, with a cheap continuum and corrections from DFT, searched the number of bound waters, the donors, the protons' places, the shape and the conformation. The lowest forms were then relaxed in B3LYP-D4 by PySCF, in C-PCM water with SMD's radii, with def2-SVP on H to F, def2-TZVP on heavier atoms (less the main groups' f functions), and diffuse functions on N, chalcogens and halogens. They were ranked by their free energy in ωB97M-V, the main method, less 8 kJ/mol for each bound water, which is our estimate of its gain from outer waters. The lowest was given outer waters, as were any close second and any likely form with one or two more bound waters, which may last only among outer ones. The lowest of those was then taken, by that method and the potential's vibrations, or by DFT's own where those were in doubt. It's used in every method. The model with no outer waters uses the form from which that cluster was begun, which needn't be its own lowest. Except under its clusters, a species is described below as it is with no outer waters.", "outer_waters": "The learned potential searched about 250 arrangements of the outer waters on that form, and B3LYP-D4 relaxed the whole of the likeliest cluster in which the solute keeps its protons and ligands. Its vibrations are from one-sided differences of DFT's forces, less the potential's estimate of their anharmonic error. A solute X has the chemical potential of X(H₂O)₁₂, less that of (H₂O)₁₂ at a twelfth of the liquid's concentration. One minimum so stands for the liquid's many arrangements. Bound waters may come off as it relaxes, which leaves more than 12 outer ones, and those further ones are subtracted at water's own chemical potential. The solute's conformation isn't searched again among the waters, so it may keep an inner hydrogen bond that they would really open. A free ligand, or an ion with only water's ligands, usually has the mean of two or three independent searches. Any CCSD(T) value with outer waters is ωB97M-V's, plus what CCSD(T) changes in the reaction without them, in which each proton is for this counted as H₃O⁺ less H₂O. There is none if a species has another form among the waters.", "free_energies": "All methods share the terms for nuclear motion: a rigid rotor with B3LYP-D4's unscaled harmonic vibrations, from differences of its forces, with Grimme's free-rotor entropy for modes under about 100 cm⁻¹. Small imaginary wavenumbers, which waters' nearly free turns often give, count as real. The terms include the spin's multiplicity and the symmetry number, which for a complex and its clusters is that of its donors on the nearest ideal polyhedron, halved if it's chiral and its ligand isn't. A linear complex has the whole molecule's, if that is larger. Other forms, conformers and orbital degeneracy aren't counted. Solutes are at 1 mol/L, and water is the pure liquid.", "energies": "Final energies are single points by PySCF, in the def2-TZVPD basis with density fitting, in SMD's continuum of water at 25 °C, with SMD18's radii for Br and I and at least 2 Å for each metal. Elements past Kr have def2's scalar-relativistic core potentials, and there is no other relativity, no spin–orbit coupling and no counterpoise correction. The second continuum is C-PCM, with 1.2 times the van der Waals radii (1.32 Å for H, and at least 2.4 Å for metals) and no surface tensions. The values in a vacuum are on the same structures. There most ions with two or more negative charges don't bind their last electrons, which only the basis holds in. Open shells are unrestricted. Several fillings of the centre's open shell were tried where its levels lie close.", "water": "With outer waters, a water molecule's chemical potential is the step from (H₂O)₁₂ to (H₂O)₁₃, by the means of about 16 searches of each. Without them, it's that of one molecule in the continuum, at 55.34 mol/L.", "properties": "Charges, spins and Wiberg's bond orders are of ωB97M-V's orbitals in SMD, in intrinsic atomic orbitals that are built on the free atoms' Hartree–Fock orbitals. The frontier levels are that calculation's too, where the lowest empty one is often a diffuse state, and the dipole is about the centre of mass.", "tests": "Of 464 species that were searched again with twice the starts, 13 came out over 14 kJ/mol lower with outer waters, which is 2.5 powers of ten in a constant, and 13 as much higher. The largest fall was 25 kJ/mol. Of 925 searches of outer waters on ions that had several, 1 ended over 25 kJ/mol above their middle one, or the lower of two. Such a stray is left out, but wouldn't be noticed in a complex with a ligand, which nearly always has only one. In 189 reactions with no outer waters, ωB97M-V/def2-QZVPPD was 2.9 kJ/mol from the main method on average (4.2% of their free energies' mean size). In 189 reactions with no outer waters, ωB97M-V by Psi4 was 0.9 kJ/mol from the main method on average (1.3% of their free energies' mean size).", "runs": "The runs below include those on rival forms, whose warnings needn't apply to the forms that are used."}, "results": [{"model": "with 12 outer waters", "equation": "[Cu(H₂O)₆]²⁺ + C₂H₄N₄ ⇌ [Cu(C₂H₄N₄)(H₂O)₅]²⁺ + H₂O", "known_error": "Against 553 binding constants that were measured, or follow from measured constants, ωB97M-V's values with 12 outer waters were 2.5 powers of ten off on average (50% of their mean size), with a mean error of +1.8. The other methods' average misses were: PBE0-D3(BJ) 3.3, r²SCAN-D4 2.9, CCSD(T) 2.5 (on 131). Between like-charged cases that differ only in the ion or the ligand, the 2741 changes were off by 67% of their measured mean size, and 92% of the 1754 of a power of ten or more had the right sign. Within one oxidation state, the 2708 changes were off by 67% of their measured mean size, and 92% of the 1736 of a power of ten or more had the right sign. The check of ωB97M-V, whose marks were 2 powers of ten, 50% and 85%, was missed. For the 270 with a ligand that we class, like this one, as binding by one donor, the mean error was +0.3, with a standard deviation of 1.9. For the 78 with this case's charges, the mean error was +2.4, with a standard deviation of 1.8. For the 59 with this ion, the mean error was +2.8, with a standard deviation of 2.0. Too few have this ligand to give an error for those.", "scatter": "Independent searches of one solute's outer waters scatter by about 6 kJ/mol, which here is a standard deviation of about 1.3 in the value.", "log₁₀ K of binding": {"ωB97M-V": 5.6, "PBE0-D3(BJ)": 5.6, "r²SCAN-D4": 5.0}, "agreement": "The 3 methods agree in sign, and span 0.6, or 11% of ωB97M-V's value. They share the structures and the model of the water, whose errors aren't in that spread."}, {"model": "with no outer waters", "equation": "[Cu(H₂O)₆]²⁺ + C₂H₄N₄ ⇌ [Cu(C₂H₄N₄)(H₂O)₅]²⁺ + H₂O", "known_error": "Against 553 binding constants that were measured, or follow from measured constants, ωB97M-V's values with no outer waters were 9.3 powers of ten off on average (185% of their mean size), with a mean error of +9.3. The other methods' average misses were: PBE0-D3(BJ) 10.0, r²SCAN-D4 10.1, LC-ωPBE-D3(BJ) 10.4, CCSD(T) 9.1 (on 188). Between like-charged cases that differ only in the ion or the ligand, the 2741 changes were off by 121% of their measured mean size, and 93% of the 1754 of a power of ten or more had the right sign. Within one oxidation state, the 2708 changes were off by 120% of their measured mean size, and 93% of the 1736 of a power of ten or more had the right sign. The check of ωB97M-V, whose marks were 2 powers of ten, 50% and 85%, was missed. For the 270 with a ligand that we class, like this one, as binding by one donor, the mean error was +6.9, with a standard deviation of 5.1. For the 78 with this case's charges, the mean error was +4.3, with a standard deviation of 3.5. For the 59 with this ion, the mean error was +9.6, with a standard deviation of 5.4. Too few have this ligand to give an error for those.", "log₁₀ K of binding": {"ωB97M-V": 5.2, "PBE0-D3(BJ)": 6.2, "r²SCAN-D4": 5.8, "LC-ωPBE-D3(BJ)": 7.0}, "agreement": "The 4 methods agree in sign, and span 1.8, or 35% of ωB97M-V's value. They share the structures and the model of the water, whose errors aren't in that spread.", "in_another_continuum": {"ωB97M-V in C-PCM": 7.0}}], "free_energy's_parts_kJ_per_mol": {"ωB97M-V energy in a vacuum": -112.9, "ωB97M-V SMD solvation": 65.3, "B3LYP-D4 nuclear motion, with spin and symmetry": 17.8, "total with no outer waters": -29.9, "ωB97M-V change to the model with outer waters": -1.9, "total with 12 outer waters": -31.8}, "species": [{"species": "[Cu(H₂O)₆]²⁺", "spin": "doublet", "spins_tried": ["doublet"], "ωB97M-V_⟨S²⟩": 0.751, "coordination_number": 6, "shape": "octahedral", "bonds_to_the_centre": [{"donor": "H₂O", "B3LYP-D4_lengths_Å": [2.022, 2.025, 2.027, 2.028, 2.302, 2.309], "ωB97M-V_bond_orders": [0.18, 0.18, 0.18, 0.18, 0.07, 0.07]}], "ωB97M-V_charges_e": {"Cu": 1.49, "H₂O, on average": 0.09}, "ωB97M-V_spin_on_the_centre": 0.81, "most_positive_proton": {"on": "O", "ωB97M-V_charge_e": 0.442, "B3LYP-D4_bond_length_Å": 0.973}, "ωB97M-V_levels_eV": {"highest filled": -11.1, "lowest empty": -1.126}, "ωB97M-V_dipole_D": 3.8, "ωB97M-V_SMD_solvation_energy_kJ_per_mol": -919.8, "B3LYP-D4_zero_point_energy_kJ_per_mol": 385.2, "B3LYP-D4_symmetric_stretch_of_the_bonds_to_the_centre_cm⁻¹": 373, "symmetry_number": 24, "searched": {"relaxations by the learned potential": 264, "constitutions ranked by DFT": 8, "forms that DFT began to relax": 6}, "other_forms": [{"form": "[Cu(H₂O)₅]²⁺", "spin": "doublet", "shape": "square pyramidal", "donors": {"H₂O": 5}, "free_energy_above_it_with_no_outer_waters_kJ_per_mol": {"ωB97M-V": 5.5, "PBE0-D3(BJ)": 2.9, "r²SCAN-D4": 5.8, "LC-ωPBE-D3(BJ)": -0.2}}, {"form": "[Cu(H₂O)₄]²⁺", "spin": "doublet", "shape": "square planar", "donors": {"H₂O": 4}, "free_energy_above_it_with_no_outer_waters_kJ_per_mol": {"ωB97M-V": 33.1, "PBE0-D3(BJ)": 29.0, "r²SCAN-D4": 35.6, "LC-ωPBE-D3(BJ)": 23.6}}], "its_clusters_with_outer_waters": [{"hydrogen_bonds_given_to_the_outer_waters": 12, "hydrogen_bonds_taken_from_them": 5, "ωB97M-V_charge_on_them_e": 0.58, "B3LYP-D4_bonds_to_the_centre_Å": {"H₂O": [2.018, 2.023, 2.03, 2.035, 2.403, 2.435]}, "ωB97M-V_chemical_potential_less_that_with_no_outer_waters_kJ_per_mol": -25.5}, {"hydrogen_bonds_given_to_the_outer_waters": 12, "hydrogen_bonds_taken_from_them": 4, "ωB97M-V_charge_on_them_e": 0.6, "B3LYP-D4_bonds_to_the_centre_Å": {"H₂O": [1.963, 1.994, 2.066, 2.082, 2.33, 2.508]}, "ωB97M-V_chemical_potential_less_that_with_no_outer_waters_kJ_per_mol": -27.8}, {"hydrogen_bonds_given_to_the_outer_waters": 12, "hydrogen_bonds_taken_from_them": 4, "ωB97M-V_charge_on_them_e": 0.62, "B3LYP-D4_bonds_to_the_centre_Å": {"H₂O": [2.004, 2.019, 2.022, 2.033, 2.425, 2.428]}, "ωB97M-V_chemical_potential_less_that_with_no_outer_waters_kJ_per_mol": -25.9}]}, {"species": "C₂H₄N₄", "spin": "singlet", "the_ligands'_movable_protons_are_on": {"ring N (like atom 2)": 1}, "most_positive_proton": {"on": "N", "ωB97M-V_charge_e": 0.373, "B3LYP-D4_bond_length_Å": 1.018}, "ωB97M-V_most_negative_donor's_charge_e": -0.55, "ωB97M-V_levels_eV": {"highest filled": -8.644, "lowest empty": 1.263}, "ωB97M-V_dipole_D": 2.88, "ωB97M-V_SMD_solvation_energy_kJ_per_mol": -58.5, "B3LYP-D4_zero_point_energy_kJ_per_mol": 200.9, "symmetry_number": 1, "searched": {"relaxations by the learned potential": 132, "constitutions ranked by DFT": 3, "forms that DFT began to relax": 3}, "other_forms": [{"form": "C₂H₄N₄", "spin": "singlet", "the_ligands'_movable_protons_are_on": {"ring N (like atom 1)": 1}, "free_energy_above_it_with_no_outer_waters_kJ_per_mol": {"ωB97M-V": -3.2, "PBE0-D3(BJ)": -3.6, "r²SCAN-D4": -3.1, "LC-ωPBE-D3(BJ)": -4.1}}], "forms_compared_with_outer_waters": {"about": "Each is from its own search, and as DFT left it. Their free energies are by ωB97M-V and the learned potential's vibrations, and are unsure by about 10 kJ/mol. ", "forms": [{"form": "C₂H₄N₄", "spin": "singlet", "the_ligands'_movable_protons_are_on": {"ring N (like atom 2)": 1}, "free_energy_kJ_per_mol": 0}, {"form": "C₂H₄N₄", "spin": "singlet", "the_ligands'_movable_protons_are_on": {"ring N (like atom 1)": 1}, "free_energy_kJ_per_mol": 2}]}, "its_clusters_with_outer_waters": [{"hydrogen_bonds_given_to_the_outer_waters": 2, "hydrogen_bonds_taken_from_them": 4, "ωB97M-V_charge_on_them_e": -0.15, "ωB97M-V_chemical_potential_less_that_with_no_outer_waters_kJ_per_mol": 20.0}, {"hydrogen_bonds_given_to_the_outer_waters": 2, "hydrogen_bonds_taken_from_them": 3, "ωB97M-V_charge_on_them_e": -0.11, "ωB97M-V_chemical_potential_less_that_with_no_outer_waters_kJ_per_mol": 19.8}, {"hydrogen_bonds_given_to_the_outer_waters": 1, "hydrogen_bonds_taken_from_them": 3, "ωB97M-V_charge_on_them_e": -0.14, "ωB97M-V_chemical_potential_less_that_with_no_outer_waters_kJ_per_mol": 10.2}]}, {"species": "[Cu(C₂H₄N₄)(H₂O)₅]²⁺", "spin": "doublet", "spins_tried": ["doublet"], "ωB97M-V_⟨S²⟩": 0.751, "coordination_number": 6, "shape": "octahedral", "opposite_each_other": ["H₂O and H₂O", "H₂O and H₂O", "H₂O and ring N (like atom 3) of C₂H₄N₄"], "bonds_to_the_centre": [{"donor": "ring N (like atom 3) of C₂H₄N₄", "B3LYP-D4_lengths_Å": [1.969], "ωB97M-V_bond_orders": [0.28]}, {"donor": "H₂O", "B3LYP-D4_lengths_Å": [2.025, 2.071, 2.072, 2.322, 2.377], "ωB97M-V_bond_orders": [0.17, 0.16, 0.15, 0.07, 0.06]}], "ωB97M-V_charges_e": {"Cu": 1.44, "C₂H₄N₄": 0.15, "H₂O, on average": 0.08}, "ωB97M-V_spin_on_the_centre": 0.78, "the_ligands'_movable_protons_are_on": {"ring N (like atom 1)": 1}, "most_positive_proton": {"on": "O", "ωB97M-V_charge_e": 0.44, "B3LYP-D4_bond_length_Å": 0.973}, "ωB97M-V_levels_eV": {"highest filled": -9.176, "lowest empty": -0.967}, "ωB97M-V_dipole_D": 14.49, "ωB97M-V_SMD_solvation_energy_kJ_per_mol": -882.3, "B3LYP-D4_zero_point_energy_kJ_per_mol": 526.7, "symmetry_number": 4, "searched": {"relaxations by the learned potential": 176, "constitutions ranked by DFT": 31, "forms that DFT began to relax": 9}, "other_forms": [{"form": "[Cu(C₂H₄N₄)(H₂O)₅]²⁺", "spin": "doublet", "shape": "octahedral", "donors": {"ring N (like atom 1) of C₂H₄N₄": 1, "H₂O": 5}, "the_ligands'_movable_protons_are_on": {"ring N (like atom 3)": 1}, "free_energy_above_it_with_no_outer_waters_kJ_per_mol": {"ωB97M-V": 6.2, "PBE0-D3(BJ)": 4.6, "r²SCAN-D4": 3.6, "LC-ωPBE-D3(BJ)": 5.9}}, {"form": "[Cu(C₂H₄N₄)(H₂O)₄]²⁺", "spin": "doublet", "shape": "square pyramidal", "donors": {"ring N (like atom 1) of C₂H₄N₄": 1, "H₂O": 4}, "the_ligands'_movable_protons_are_on": {"ring N (like atom 3)": 1}, "free_energy_above_it_with_no_outer_waters_kJ_per_mol": {"ωB97M-V": 8.9, "PBE0-D3(BJ)": 4.2, "r²SCAN-D4": 6.0, "LC-ωPBE-D3(BJ)": 2.7}}], "B3LYP-D4_harmonic_wavenumbers_cm⁻¹": "11i 46 58 67 76 92 102 105 112 136 140 144 155 167 176 180 192 206 211 222 290 309 310 314 350 372 386 392 409 461 475 494 530 552 582 626 648 663 664 753 763 902 983 1086 1100 1130 1238 1310 1363 1480 1559 1574 1577 1580 1581 1588 1594 1677 3285 3430 3599 3634 3732 3739 3741 3756 3764 3805 3816 3816 3837 3843", "B3LYP-D4_atoms_Å": "Cu 0.000 0.000 0.000; C 1.023 0.226 2.794; N 0.752 -0.587 1.723; C 1.077 -1.828 2.140; N 0.948 -2.967 1.441; N 1.514 -1.722 3.409; N 1.483 -0.422 3.833; H 0.865 1.301 2.776; H 1.379 -3.810 1.811; H 0.873 -2.876 0.425; O -0.907 1.944 0.888; O -0.720 0.652 -1.777; O 1.745 1.030 -0.430; O -1.800 -0.959 0.362; O 0.744 -1.893 -1.231; H 1.843 -2.470 4.018; H -0.558 2.753 0.483; H -1.868 2.003 0.768; H -0.821 -0.059 -2.433; H -1.593 1.075 -1.711; H 2.552 0.571 -0.143; H 1.860 1.191 -1.382; H -1.750 -1.706 0.982; H -2.214 -1.317 -0.441; H 1.575 -1.747 -1.709; H 0.123 -2.227 -1.898", "forms_compared_with_outer_waters": {"about": "Each is from its own search, and as DFT left it. Their free energies are by ωB97M-V and the learned potential's vibrations, and are unsure by about 10 kJ/mol. ", "forms": [{"form": "[Cu(C₂H₄N₄)(H₂O)₅]²⁺", "spin": "doublet", "shape": "octahedral", "donors": {"ring N (like atom 3) of C₂H₄N₄": 1, "H₂O": 5}, "the_ligands'_movable_protons_are_on": {"ring N (like atom 1)": 1}, "free_energy_kJ_per_mol": 0}, {"form": "[Cu(C₂H₄N₄)(H₂O)₅]²⁺", "spin": "doublet", "shape": "octahedral", "donors": {"ring N (like atom 1) of C₂H₄N₄": 1, "H₂O": 5}, "the_ligands'_movable_protons_are_on": {"ring N (like atom 3)": 1}, "free_energy_kJ_per_mol": 14}]}, "its_clusters_with_outer_waters": [{"hydrogen_bonds_given_to_the_outer_waters": 10, "hydrogen_bonds_taken_from_them": 2, "ωB97M-V_charge_on_them_e": 0.59, "B3LYP-D4_bonds_to_the_centre_Å": {"ring N (like atom 3) of C₂H₄N₄": [1.998], "H₂O": [2.003, 2.05, 2.053, 2.369, 2.484]}, "ωB97M-V_chemical_potential_less_that_with_no_outer_waters_kJ_per_mol": -20.7}], "the_first_cluster's_B3LYP-D4_atoms_Å": "Cu 0.000 0.000 0.000; C 0.867 -0.180 2.891; N 0.581 -0.830 1.722; C 0.718 -2.132 2.021; N 0.494 -3.181 1.179; N 1.065 -2.232 3.313; N 1.164 -0.992 3.877; H 0.849 0.903 2.988; H 0.980 -4.040 1.434; H 0.597 -2.929 0.186; O -0.684 2.023 1.026; O -0.638 0.840 -1.761; O 1.831 0.906 -0.175; O -1.706 -1.038 0.155; O 0.817 -1.916 -1.354; H 1.256 -3.095 3.858; H -0.442 2.761 0.446; H -1.664 2.073 1.105; H -0.744 0.124 -2.438; H -1.549 1.231 -1.661; H 2.458 0.278 -0.617; H 1.774 1.661 -0.804; H -2.219 -0.832 0.975; H -2.343 -1.006 -0.607; H 1.713 -1.625 -1.628; H 0.243 -1.868 -2.145; O -4.441 -2.883 1.711; H -3.636 -3.443 1.550; H -4.989 -3.376 2.341; O -1.126 -1.351 -3.285; H -1.188 -1.366 -4.252; H -2.049 -1.388 -2.940; O -3.226 -0.565 2.351; H -3.759 -1.397 2.253; H -2.775 -0.626 3.206; O -3.438 1.883 1.198; H -3.507 1.017 1.668; H -3.992 2.510 1.686; O 3.288 -0.759 -1.752; H 4.173 -1.122 -1.594; H 3.364 -0.148 -2.531; O -3.176 1.715 -1.502; H -3.492 2.507 -1.963; H -3.368 1.853 -0.542; O -5.573 -2.207 -0.712; H -5.880 -3.014 -1.152; H -5.211 -2.508 0.157; O -2.205 -4.301 1.148; H -2.093 -5.128 1.641; H -1.330 -3.854 1.202; O -3.443 -1.001 -1.902; H -3.591 -0.031 -1.880; H -4.257 -1.434 -1.539; O 1.386 2.580 -2.316; H 1.175 3.522 -2.402; H 0.527 2.098 -2.284; O 3.251 1.104 -3.718; H 2.873 0.811 -4.561; H 2.568 1.694 -3.320; O 1.582 -4.545 4.817; H 2.314 -5.084 4.477; H 0.830 -5.157 4.865"}], "run_times": ["a search by a learned potential (OrbMol-v2, with a cheap continuum), with single points by B3LYP-D4 in C-PCM water in PySCF, 3 runs (3 to 19 atoms): 18 to 197 s each on 8 vCPUs (AMD EPYC).", "relaxation of the likeliest forms by B3LYP-D4 in C-PCM water, in PySCF (19 atoms): 597 s on 8 vCPUs (AMD EPYC).", "a search by a learned potential (OrbMol-v2, with a cheap continuum), with single points and forces by B3LYP-D4 in C-PCM water in PySCF, 2 runs (19 to 26 atoms): 230 to 1,631 s each on 8 vCPUs (AMD EPYC).", "relaxation of the likeliest forms by B3LYP-D4 in C-PCM water, in PySCF, 2 runs (3 to 10 atoms): 17 to 81 s each on 4 vCPUs (AMD EPYC).", "vibrations by B3LYP-D4 in C-PCM water, in PySCF, 3 runs (3 to 10 atoms): 5 to 109 s each on 4 vCPUs (AMD EPYC, Intel Xeon).", "def2-TZVPD single points in PySCF, in four functionals in SMD water, and in ωB97M-V also in C-PCM and a vacuum, 12 runs (3 to 26 atoms): 11 to 1,999 s each on 4 vCPUs (AMD EPYC, Intel Xeon).", "vibrations by B3LYP-D4 in C-PCM water, in PySCF, 7 runs (13 to 26 atoms): 98 to 1,467 s each on 16 vCPUs (AMD EPYC, Intel Xeon).", "a search of outer waters by a learned potential (OrbMol-v2, with a cheap continuum), 11 runs (46 to 62 atoms): 559 to 1,224 s each on 32 vCPUs (AMD EPYC, Intel Xeon).", "relaxation with outer waters by B3LYP-D4 in C-PCM water, in PySCF, 9 runs (46 to 55 atoms): 310 to 1,263 s each on 16 vCPUs (AMD EPYC, Intel Xeon).", "vibrations with outer waters by B3LYP-D4 in C-PCM water, in PySCF, 17 runs (46 to 62 atoms): 1,449 to 3,337 s each on 32 vCPUs (AMD EPYC, Intel Xeon).", "def2-TZVPD single points in PySCF, in three functionals in SMD water, 9 runs (46 to 55 atoms): 475 to 1,498 s each on 16 vCPUs (AMD EPYC, Intel Xeon).", "relaxation of the likeliest forms by B3LYP-D4 in C-PCM water, in PySCF, 2 runs (26 atoms): 155 to 1,085 s each on 16 vCPUs (AMD EPYC, Intel Xeon).", "relaxation with outer waters by B3LYP-D4 in C-PCM water, in PySCF, 2 runs (62 atoms): 1,391 to 1,408 s each on 32 vCPUs (Intel Xeon).", "def2-TZVPD single points in PySCF, in three functionals in SMD water, 2 runs (62 atoms): 1,204 to 1,467 s each on 32 vCPUs (AMD EPYC)."]}